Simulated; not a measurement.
{"formula": "Ti3Pd4Sn2", "space_group": "P-3m1", "property": "magnetic moments under pressure", "method": {"name": "r²SCAN, from cells of slightly less and more volume with the shape and atoms relaxed, at 0 K", "program": "dft", "known_error": "In our tests of r²SCAN on three strongly magnetic metals, the net moment's fall with pressure was within 12% of the measured one in two of them, but three times too small in YFe₂, and in 29 crystals whose d ln m/d ln V was 1 or more, another meta-GGA found no magnetic order in half, and typically differed by a factor of two in the rest."}, "notes": ["The values leave out spin–orbit coupling.", "The remaining notes are on the crystal's structure and ground state.", "r²SCAN can give a metal moments that are too large, or that the real one lacks, and can choose the wrong order."], "caution": "Some of these results are doubtful; see the notes after them.", "structure": {"cell": {"a": 4.513, "c": 8.472}, "sites": [["Ti", "1a", 0, 0, 0], ["Ti", "2d", "1/3", "2/3", 0.4329], ["Pd", "2c", 0, 0, 0.3355], ["Pd", "2d", "1/3", "2/3", 0.0923], ["Sn", "2d", "1/3", "2/3", 0.7723]], "relaxed_in": "r²SCAN", "starting_structure": "a calculated one from the Alexandria database"}, "values": {"log_moment_slope_with_log_volume": 0.83, "hydrostatic_bulk_modulus_GPa": 151}, "ground_state": {"method": "r²SCAN", "program": "dft", "energy_above_hull_meV_per_atom": 51, "magnetic_order": "ferromagnetic", "kind_of_order_is_decided_in_this_method": false}, "notes_on_the_results": {"notes": ["With 2% less and more volume (steps of 0.02 in ln V), and the shape and atoms relaxed, in the same magnetic order, the pressure changes by +3.16 and −2.86 GPa, which is a bulk modulus of 151 GPa. Each 1% of volume changes a by 0.32% and c by 0.37%.", "The integral of the spin density's size, which is 0.30 μB per atom, changes by −1.68% when squeezed and by +1.63% when stretched, so d ln m/d ln V is 0.83. The net moment changes by −0.028 and +0.026 μB per formula unit.", "Its elastic constants didn't settle whether the structure is mechanically stable, and these results are for it with its symmetry kept.", "The remaining notes are on the crystal's structure and ground state.", "The magnetic order is undecided, since the lowest states are too close to rank with confidence."]}, "run_times": {"this_property": ["r²SCAN relaxation in a fixed cell, 5 runs (9 atoms, 726 k-points, spin-polarised): from 15 s (1 step) to 57 s (3 steps) on 16 vCPUs, summing to 2.2 min."]}}